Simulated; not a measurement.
{"formula": "Mo3Sb7", "space_group": "Im-3m", "property": "relaxed structure and ground state", "method": {"name": "r²SCANh", "program": "dft", "in_general": "The crystal is relaxed with density functional theory in a plane-wave PAW code, using r²SCANh, a hybrid of r²SCAN with a tenth of exact exchange, with spin. DFT starts from a learned potential's guess (PET-MAD or PET-OMat) where that lies near the starting structure, and from the starting structure too where the guess goes far. A few collinear magnetic orders are tried wherever a moment survives, and the relaxation keeps the starting symmetry unless such an order lowers it. All this is at 0 K, for perfectly ordered crystals, without zero-point energy, spin–orbit coupling, a Hubbard U or long-range dispersion forces. Here r²SCAN relaxes each crystal first and searches its magnetic orders. r²SCANh then relaxes it again on a coarser k-mesh, and its energy is corrected to the usual mesh by the change that r²SCAN shows between the two. That leaves an error of about 2 meV per atom in an insulator, and up to 20 in a metal. Where both functionals give a crystal no moments and a gap of over 0.15 eV, and r²SCAN shows that the coarser mesh displaces its structure, that is corrected in the same way."}, "notes": ["r²SCANh began from r²SCAN's result, and ran on a coarser k-mesh. Its energy is corrected to the usual mesh by the change that r²SCAN shows between the two, which in a metal leaves it uncertain by 5 to 20 meV per atom."], "values": {"volume_Å3_per_atom": 21.99, "density_g_per_cm3": 8.61, "formation_energy_eV_per_atom": -0.012, "band_gap_eV": 0.0, "magnetic_order": "none"}, "structure": {"cell": {"a": 9.582}, "sites": [["Mo", "12e", 0.3418, 0, 0], ["Sb", "12d", 0.25, 0, 0.5], ["Sb", "16f", 0.1599, 0.1599, 0.1599]], "relaxed_in": "r²SCANh", "starting_structure": "a calculated one from the Alexandria database", "before_relaxation": {"space_group": "Im-3m", "cell": {"a": 9.648}, "sites": [["Mo", "12e", 0.3409, 0, 0], ["Sb", "12d", 0.25, 0, 0.5], ["Sb", "16f", 0.1603, 0.1603, 0.1603]]}}, "notes_on_the_results": {"notes": ["Relaxed Mo₃Sb₇: space group Im-3m, 20 atoms in the primitive cell, 21.99 Å³ per atom, 8.61 g/cm³", "Neighbours: Mo has 8 Sb (4 at 2.78 and 4 at 2.83 Å) and 1 Mo at 3.03 Å. Sb1 has 4 Mo at 2.83 Å and 4 Sb at 3.39 Å. Sb2 has 3 Mo at 2.78 Å and 4 Sb (1 at 2.99 and 3 at 3.06 Å).", "Formation energy: −0.012 eV per atom, from bcc Mo (space group Im-3m) and rhombohedral Sb (space group R-3m).", "Magnetism: no moments. No lower state with moments came from a search in r²SCAN, or from a start with high spins in r²SCANh.", "r²SCAN had relaxed the crystal to 22.26 Å³ per atom.", "Band gap (r²SCANh): none, so it is a metal."]}, "run_times": {"this_calculation": ["The learned potential PET-MAD, first guess at the structure, which DFT may not use (20 atoms): 14 s on 4 vCPUs (AMD EPYC).", "r²SCAN single point, 6 runs (20 atoms): from 6 s (3×3×3 k-mesh) to 21 s (3×3×3 k-mesh, spin-polarised) on 4 vCPUs (AMD EPYC), summing to 72 s.", "r²SCAN single point, 8 runs (spin-polarised, light settings): from 6 s (20 atoms, 5×5×5 k-mesh) to 65 s (40 atoms, 54 k-points) on 16 vCPUs, summing to 3.6 min.", "r²SCAN relaxation (20 atoms, 5×5×5 k-mesh, 5 steps): 6 s on 16 vCPUs (AMD EPYC).", "r²SCANh single point (20 atoms, 3×3×3 k-mesh): 51 s on 16 vCPUs (AMD EPYC).", "r²SCANh single point, 2 runs (20 atoms, 3×3×3 k-mesh, spin-polarised): 92 s to 7.0 min each on 32 vCPUs (AMD EPYC).", "r²SCANh relaxation (20 atoms, 3×3×3 k-mesh, 5 steps): 7.0 min on 16 vCPUs (Intel Xeon).", "Together these used 7.7 vCPU-hours."]}}